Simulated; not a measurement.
{"formula": "C8H8O", "space_group": "P2_1/c", "property": "band gap", "method": {"name": "HSE06, without phonons or spin–orbit coupling, but for the values that name the coupling", "program": "dft", "known_error": "In our tests on crystals of molecules or rare-gas atoms, HSE06's gap was 2 to 4.6 eV narrower than our G₀W₀'s and 3.8 narrower than one measured band gap, though 0.3 above one edge of absorption."}, "notes": ["Coordinates of k are in the reciprocal axes of the conventional cell."], "structure": {"cell": {"a": 8.498, "b": 8.535, "c": 9.062, "beta": 110.51}, "sites": [["C", "4e", 0.0465, 0.1792, 0.1262], ["C", "4e", 0.113, 0.0517, 0.2255], ["C", "4e", 0.1375, 0.7013, 0.4547], ["C", "4e", 0.1556, 0.2087, 0.6027], ["C", "4e", 0.2562, 0.5897, 0.4198], ["C", "4e", 0.2857, 0.0366, 0.2992], ["C", "4e", 0.3276, 0.224, 0.677], ["C", "4e", 0.3934, 0.1485, 0.2753], ["H", "4e", 0.0301, 0.5355, 0.7457], ["H", "4e", 0.1036, 0.1092, 0.5271], ["H", "4e", 0.2301, 0.0315, 0.9428], ["H", "4e", 0.2402, 0.5972, 0.2948], ["H", "4e", 0.3354, 0.5623, 0.8767], ["H", "4e", 0.385, 0.6191, 0.4917], ["H", "4e", 0.4111, 0.1361, 0.6589], ["H", "4e", 0.4715, 0.6384, 0.1667], ["O", "4e", 0.1897, 0.6878, 0.0445]], "relaxed_in": "r²SCAN+rVV10", "starting_structure": "a measured one from the Crystallography Open Database"}, "values": {"band_gap_eV": 4.31, "gap_type": "direct", "valence_top_at": "Γ", "conduction_bottom_at": "Γ", "least_direct_gap_eV": 4.31, "band_gap_with_spin_orbit_eV": 4.32}, "ground_state": {"method": "r²SCAN+rVV10", "program": "dft", "energy_above_hull_meV_per_atom": 159, "band_gap_eV": 3.2, "magnetic_order": "none"}, "notes_on_the_results": {"notes": ["The valence bands are as high at the zone-boundary point k = (0.5, 0, 0), to within 0.01 eV.", "The gap with spin–orbit coupling is HSE06's, plus the 0.01 eV that the coupling adds to the gap in r²SCAN on this structure.", "The remaining notes are on the crystal's structure and ground state.", "Its volume ends 6% smaller than in the measured structure from which it began. The calculation leaves out thermal and zero-point expansion."]}, "run_times": {"this_property": ["HSE06 single point with band energies (68 atoms, 12 k-points, bands at 7 k-points): 35 s on 16 vCPUs (AMD EPYC).", "r²SCAN single point, 2 runs (68 atoms): 5 s (16 k-points) and 26 s (72 k-points) on 16 vCPUs.", "r²SCAN single point with band energies, 2 runs (68 atoms, 16 k-points): 11 s (bands at 21 k-points) and 14 s (bands at 76 k-points) on 16 vCPUs.", "r²SCAN+SOC single point with band energies (68 atoms, 16 k-points, with a search for the band edges over many further k-points): 16 s on 16 vCPUs (AMD EPYC).", "Together these used 29 vCPU-minutes.", "Of these, the runs added for a study of the band edges with spin–orbit coupling (methods run: r²SCAN, r²SCAN+SOC) used 19 vCPU-minutes.", "A calculation may also rest on runs that weren't added for it."]}}